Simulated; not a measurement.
{"formula": "LaBiRu2O7", "space_group": "Imma", "property": "electric field gradients and quadrupole couplings", "method": {"name": "r²SCAN", "program": "dft", "known_error": "In our tests on 74 crystals, none a known magnet or with a U, 83 quadrupole couplings lay typically 10% from the measured ones, but small ones can be far off, and in four salts with nearly degenerate d orbitals Fe's Mössbauer splittings were mostly 1.6 to 3 times too large."}, "notes": ["The gradients are for atoms at rest. Vzz is the tensor's principal value of largest size. A coupling is the size of eQVzz/h, for the isotope's tabulated quadrupole moment Q (Stone, IAEA, INDC(NDS)-0833, 2021, and for Bi arXiv:2503.19488). A site's number counts its element's sites in the structure's order. The gradients are calculated with harder PAW data than usual, which can change the gradients at elements other than Bi by about a tenth.", "Spin–orbit coupling is left out, which can move the gradients at and beside Bi. In our tests it moved some heavy elements' by next to nothing, and Bi's in Bi₂Se₃ by over half.", "The gradients are those of the magnetic state, whose order, uneven filling of the orbitals or slight distortion can give a site a gradient or an asymmetry that the structure's symmetry forbids. Where it makes a site's atoms differ, the largest is given. An NQR line leaves out the hyperfine field of that order, which would split it.", "The remaining notes are on the crystal's structure and ground state.", "Without a U, r²SCAN can turn an insulating oxide or halide with moments into a metal.", "The magnetic orders were compared without spin–orbit coupling, which is strong on Ru, and can change which is lowest.", "r²SCAN can give a metal moments that are too large, or that the real one lacks, and can choose the wrong order."], "caution": "Some of these results are doubtful; see the notes after them.", "values": {"sites": {"La": {"Vzz_1e21_V_per_m2": -18.0, "asymmetry": 0.42, "isotope": "139La", "quadrupole_coupling_size_MHz": 89.6, "highest_NQR_line_MHz": 18.8}, "Bi": {"Vzz_1e21_V_per_m2": -11.9, "asymmetry": 0.2, "Vzz_axis": "towards a neighbouring O", "isotope": "209Bi", "quadrupole_coupling_size_MHz": 121, "highest_NQR_line_MHz": 20.2}, "Ru1": {"Vzz_1e21_V_per_m2": -9.15, "asymmetry": 0.02, "isotope": "101Ru", "quadrupole_coupling_size_MHz": 102, "highest_NQR_line_MHz": 30.5}, "Ru2": {"Vzz_1e21_V_per_m2": -15.6, "asymmetry": 0.44, "isotope": "101Ru", "quadrupole_coupling_size_MHz": 174, "highest_NQR_line_MHz": 50.4}, "O1": {"Vzz_1e21_V_per_m2": 3.73, "asymmetry": 0.92, "isotope": "17O", "quadrupole_coupling_size_MHz": 2.31, "highest_NQR_line_MHz": 0.619}, "O2": {"Vzz_1e21_V_per_m2": 4.3, "asymmetry": 0.69, "isotope": "17O", "quadrupole_coupling_size_MHz": 2.66, "highest_NQR_line_MHz": 0.742}, "O3": {"Vzz_1e21_V_per_m2": 6.85, "asymmetry": 0.55, "isotope": "17O", "quadrupole_coupling_size_MHz": 4.24, "highest_NQR_line_MHz": 1.21}, "O4": {"Vzz_1e21_V_per_m2": 5.25, "asymmetry": 0.77, "isotope": "17O", "quadrupole_coupling_size_MHz": 3.25, "highest_NQR_line_MHz": 0.893}}}, "structure": {"cell": {"a": 7.311, "b": 7.422, "c": 10.391}, "sites": [["La", "4a", 0, 0, 0], ["Bi", "4c", 0.25, 0.25, 0.25], ["Ru", "4b", 0, 0, 0.5], ["Ru", "4d", 0.25, 0.25, 0.75], ["O", "4e", 0, 0.25, 0.127], ["O", "4e", 0, 0.25, 0.4245], ["O", "4e", 0, 0.25, 0.832], ["O", "16j", 0.1985, 0.0457, 0.6278]], "relaxed_in": "r²SCAN", "starting_structure": "a guess, made by putting other elements into another crystal's structure, and relaxing or resizing it with learned potentials"}, "ground_state": {"method": "r²SCAN", "program": "dft", "energy_above_hull_meV_per_atom": 15, "magnetic_order": "ferrimagnetic", "kind_of_order_is_decided_in_this_method": false}, "notes_on_the_results": {"notes": ["By Löwdin's projections, Bi's p orbital along the axis of Vzz holds 0.51 electrons, and the two across it 0.55 each on average. These counts move charge from anions to cations, so they compare only between sites with like neighbours, and to about 0.03 electron. In our tests an imbalance of under 0.2 electron followed the gradient poorly.", "At La, Ru1, Ru2, O1, O2, O3 and O4, a coarser mesh of k-points may change the gradient by up to a quarter, or by 0.04 × 10²¹ V/m² where it is small.", "Where the asymmetry is near 1, Vzz's sign and axis say little."]}, "run_times": {"this_property": ["r²SCAN single point with electric field gradients, 2 runs (22 atoms, spin-polarised, 800 eV cutoff): 1.9 min (300 k-points) and 5.2 min (9×9×9 k-mesh) on 16 vCPUs (AMD EPYC).", "r²SCAN single point (22 atoms, 384 k-points, spin-polarised): 86 s on 16 vCPUs (AMD EPYC).", "Together these used 2.3 vCPU-hours."]}}